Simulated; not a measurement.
{"series": "Exchange of hydroxide, oxide or water for Cl⁻, and a proton, to give Mo(IV) with n × chloride, at a net charge of 0", "what_changes": "the number of ligands, n", "about": "These values are gathered from the members' own records, and the series may have further members that aren't given here. A pair of members is compared in the methods that have both. The methods disagree on it if two put it in opposite orders, each by more than any stated margin, and it's otherwise too close to tell if one is within that margin. Signs are counted likewise. A percentage is null where the mean size is within the margin. Agreement between methods doesn't show that they're right.", "quantities": [{"quantity": "log₁₀ K of exchange, with 12 outer waters", "methods_and_checks": ["Single points in def2-TZVPD and SMD water, with any CCSD(T) in a local approximation (DLPNO) and near its basis limit, on B3LYP-D4's structures and vibrations of the lowest forms that a learned potential proposed, at 25 °C. Any CCSD(T) has ωB97M-V's outer waters. All methods share their arrangements, which scatter by about 6 kJ/mol a solute, so small differences between members may be chance. We found too few measured constants of this sort to check it. As a rough guide, this is the check of our binding constants. Against 553 binding constants that were measured, or follow from measured constants, ωB97M-V's values with 12 outer waters were 2.5 powers of ten off on average (50% of their mean size), with a mean error of +1.8."], "members": [{"member": "n = 1", "note": "[Mo(OH)₄(H₂O)₂] + Cl⁻ + H⁺ ⇌ [MoCl(OH)₃(H₂O)₂] + H₂O.", "ωB97M-V": 3.8, "PBE0-D3(BJ)": 3.3, "r²SCAN-D4": 1.7}, {"member": "n = 2", "note": "[MoCl(OH)₃(H₂O)₂] + Cl⁻ + H⁺ ⇌ [MoOCl₂(H₂O)₃] + H₂O.", "ωB97M-V": 4.1, "PBE0-D3(BJ)": 0.4, "r²SCAN-D4": -3.1}, {"member": "n = 3", "note": "[MoOCl₂(H₂O)₃] + Cl⁻ + H⁺ ⇌ [MoCl₃(OH)(H₂O)₂] + H₂O.", "ωB97M-V": -3.2, "PBE0-D3(BJ)": 0.3, "r²SCAN-D4": 2.1}, {"member": "n = 4", "note": "[MoCl₃(OH)(H₂O)₂] + Cl⁻ + H⁺ ⇌ [MoCl₄(H₂O)₂] + H₂O.", "ωB97M-V": -5.4, "PBE0-D3(BJ)": -5.0, "r²SCAN-D4": -5.9}], "agreement": {"margin": 0.5, "all methods": {"on_each_member's_sign": {"agree": 2, "disagree": 2}, "on_each_pair's_order": {"agree": 3, "disagree": 1, "too_close_to_tell": 2}}, "PBE0-D3(BJ) against ωB97M-V": {"on_each_member's_sign": {"agree": 2, "disagree": 0, "too_close_to_tell": 2}, "on_each_pair's_order": {"agree": 4, "disagree": 0, "too_close_to_tell": 2}, "mean_difference": -0.075, "mean_absolute_difference_as_percent_of_the_mean_size": 49.1, "mean_absolute_difference_in_changes_between_members_as_percent_of_their_mean_size": 63.4}, "r²SCAN-D4 against ωB97M-V": {"on_each_member's_sign": {"agree": 2, "disagree": 2}, "on_each_pair's_order": {"agree": 3, "disagree": 1, "too_close_to_tell": 2}, "mean_difference": -1.12, "mean_absolute_difference_as_percent_of_the_mean_size": 91.5, "mean_absolute_difference_in_changes_between_members_as_percent_of_their_mean_size": 110.1}}}, {"quantity": "log₁₀ K of exchange, with no outer waters", "methods_and_checks": ["Single points in def2-TZVPD and SMD water, with any CCSD(T) in a local approximation (DLPNO) and near its basis limit, on B3LYP-D4's structures and vibrations of the lowest forms that a learned potential proposed, at 25 °C. Each species' form was chosen by ωB97M-V, allowing for outer waters, and so needn't be its lowest without them, or in another method. We found too few measured constants of this sort to check it. As a rough guide, this is the check of our binding constants. Against 553 binding constants that were measured, or follow from measured constants, ωB97M-V's values with no outer waters were 9.3 powers of ten off on average (185% of their mean size), with a mean error of +9.3."], "members": [{"member": "n = 1", "note": "[Mo(OH)₄(H₂O)₂] + Cl⁻ + H⁺ ⇌ [MoCl(OH)₃(H₂O)₂] + H₂O.", "ωB97M-V": 12.1, "PBE0-D3(BJ)": 15.6, "r²SCAN-D4": 14.3, "LC-ωPBE-D3(BJ)": 15.5}, {"member": "n = 2", "note": "[MoCl(OH)₃(H₂O)₂] + Cl⁻ + H⁺ ⇌ [MoOCl₂(H₂O)₃] + H₂O.", "ωB97M-V": 7.5, "PBE0-D3(BJ)": 7.1, "r²SCAN-D4": 3.1, "LC-ωPBE-D3(BJ)": 7.5}, {"member": "n = 3", "note": "[MoOCl₂(H₂O)₃] + Cl⁻ + H⁺ ⇌ [MoCl₃(OH)(H₂O)₂] + H₂O.", "ωB97M-V": 2.0, "PBE0-D3(BJ)": 9.5, "r²SCAN-D4": 10.7, "LC-ωPBE-D3(BJ)": 8.2}, {"member": "n = 4", "note": "[MoCl₃(OH)(H₂O)₂] + Cl⁻ + H⁺ ⇌ [MoCl₄(H₂O)₂] + H₂O.", "ωB97M-V": -0.9, "PBE0-D3(BJ)": 3.5, "r²SCAN-D4": 2.0, "LC-ωPBE-D3(BJ)": 1.9}], "agreement": {"margin": 0.5, "all methods": {"on_each_member's_sign": {"agree": 3, "disagree": 1}, "on_each_pair's_order": {"agree": 5, "disagree": 1}}, "PBE0-D3(BJ) against ωB97M-V": {"on_each_member's_sign": {"agree": 3, "disagree": 1}, "on_each_pair's_order": {"agree": 5, "disagree": 1}, "mean_difference": 3.75, "mean_absolute_difference_as_percent_of_the_mean_size": 70.2, "mean_absolute_difference_in_changes_between_members_as_percent_of_their_mean_size": 55.3}, "r²SCAN-D4 against ωB97M-V": {"on_each_member's_sign": {"agree": 3, "disagree": 1}, "on_each_pair's_order": {"agree": 5, "disagree": 1}, "mean_difference": 2.35, "mean_absolute_difference_as_percent_of_the_mean_size": 80.9, "mean_absolute_difference_in_changes_between_members_as_percent_of_their_mean_size": 89.9}, "LC-ωPBE-D3(BJ) against ωB97M-V": {"on_each_member's_sign": {"agree": 3, "disagree": 1}, "on_each_pair's_order": {"agree": 5, "disagree": 1}, "mean_difference": 3.1, "mean_absolute_difference_as_percent_of_the_mean_size": 55.1, "mean_absolute_difference_in_changes_between_members_as_percent_of_their_mean_size": 43.1}}}, {"quantity": "the product's shortest bond from the centre to that ligand, in Å", "methods_and_checks": ["B3LYP-D4 in C-PCM water, with no outer waters. Each species' form was chosen by ωB97M-V, allowing for outer waters, and so needn't be its lowest without them, or in another method."], "members": [{"member": "n = 1", "note": "In [MoCl(OH)₃(H₂O)₂].", "B3LYP-D4": 2.407}, {"member": "n = 2", "note": "In [MoOCl₂(H₂O)₃].", "B3LYP-D4": 2.454}, {"member": "n = 3", "note": "In [MoCl₃(OH)(H₂O)₂].", "B3LYP-D4": 2.365}, {"member": "n = 4", "note": "In [MoCl₄(H₂O)₂].", "B3LYP-D4": 2.324}]}]}